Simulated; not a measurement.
{"formula": "LaMgZn2", "space_group": "P6_3/mmc", "property": "optical response and colour of a metal", "method": {"name": "r²SCAN", "program": "dft", "known_error": "In our tests on 21 metals, its reflectance near 633 nm missed the measured one by 4 percentage points in the median, but by 19 to 28 in copper, TiN and AuAl₂, and in an earlier test by 38 in VN."}, "notes": ["The spectrum is that of independent particles, without local fields or spin–orbit coupling. The free electrons' damping isn't calculated, but taken as 0.1 eV. The transitions between bands are smeared by 0.1 eV, and their lifetimes, which would smooth peaks and dips, are left out.", "A reflectance is a flat surface's at normal incidence, and the colour is that of its mirror reflection in daylight. They and ε are means over polarisations. The film is free-standing and has that mean ε, and the sunlight is AM1.5G. The sphere is far smaller than the wavelength, and a value for a range is a mean over photon energy.", "r²SCAN misplaces the f levels of La, so the transitions from or to them are unreliable.", "The lowest plasmon is taken as the first energy at which ε₁ rises through zero with an ε₂ under 2, or under 5 if that zero is sharp. The strongest peak of energy loss can lie far higher. Over 8 eV ε₁ often grazes zero, so the plasmon can be many eV wide, and another zero could have counted. Its energy hasn't been tested against measurement."], "structure": {"cell": {"a": 4.869, "c": 8.751}, "sites": [["La", "2c", "1/3", "2/3", 0.25], ["Mg", "2a", 0, 0, 0], ["Zn", "4f", "1/3", "2/3", 0.5983]], "relaxed_in": "r²SCAN", "starting_structure": "a calculated one from the Open Quantum Materials Database"}, "values": {"unscreened_plasma_energy_of_free_electrons_eV": 3.31, "least_unscreened_plasma_energy_over_polarisations_eV": 2.49, "polarisation_of_plasmon_and_onset": "along c", "lowest_plasmon_eV": 12.18, "interband_onset_eV": null, "reflectance_percent": {"450 nm": 64, "550 nm": 64, "633 nm": 64, "650 nm": 63}, "permittivity_at_633_nm": {"ε1": -7.3, "ε2": 28}, "interband_ε2": {"0.5 eV": 28, "0.75 eV": 22, "1 eV": 38, "1.25 eV": 36, "1.5 eV": 36, "2 eV": 27, "3 eV": 9.0, "5 eV": 5.7}, "plasmonic_quality_−ε1/ε2_at_633_nm": 0.26, "colour_CIELAB": {"L*": 84, "a*": 1, "b*": 0, "C*": 1}, "sunlight_absorbed_by_an_opaque_piece_percent": 39, "daylight_through_a_10_nm_film_percent": 20, "width_of_hyperbolic_range_eV": 0.0, "absorption_of_a_small_sphere_in_water_um2_per_um3": {"400 to 700 nm": 16, "700 to 1350 nm": 3.8}, "mean_interband_ε2_from_800_to_2500_nm": 32}, "ground_state": {"method": "r²SCAN", "program": "dft", "energy_above_hull_meV_per_atom": 0, "magnetic_order": "none"}, "notes_on_the_results": {"notes": ["The free electrons' plasma energy is 3.31 eV (2.5 across c and 4.5 along c). The plasmon is given for light polarised along c, where the crystal conducts best. That polarisation's ε₁ first rises through zero at 0.75 eV, but with an ε₂ of 23 that is too damped to count as a plasmon. The lowest zero that is sharp, or has little loss, is the plasmon at 12.18 eV.", "Up to 8 eV, the mean ε₂ of the transitions between bands has local peaks of 38 at 1.1 eV and 8.7 at 4.4 eV. For light polarised along c, the ε₂ of the transitions between bands is already over 1 at 0.3 eV, the lowest energy that is looked at, so no onset is given. A clear window, in which it stays under 1 just above the plasmon, is looked for only where the plasmon lies under 5 eV.", "At 633 nm, depending on the polarisation, it reflects 65% across c and 62% along c, a contrast of 3 points.", "Between 0.5 and 5 eV, a small sphere of it in water absorbs with its most prominent peak at 4.00 eV, where its cross-section for each volume is 61 μm² per μm³ and ε is −1.6 + 6.0i for the polarisation that absorbs most. By 5 eV that cross-section has risen further, to 91. The sphere's plasmon needs ε₁ near −3.5 and a small ε₂.", "From 1.49 eV to 1.84 eV, ε₁ is negative for one polarisation and positive for another, and that is the widest of several such stretches. But to count as hyperbolic it has to be larger in size than ε₂ in both, and no such range is 0.05 eV wide. Within that stretch it comes nearest at 1.64 eV, where ε is −4.4 + 33i across c and 3.6 + 28i along c."]}, "run_times": {"this_property": ["r²SCAN single point with independent-particle optics (8 atoms, 405 k-points, 121 bands, k·p interpolation between the k-points): 81 s on 4 vCPUs (AMD EPYC)."]}}